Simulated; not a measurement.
{"material": "P6₃/mmc Ti₂InN(0001) on Pnnm NiSb₂(010)", "family": "joints between two conductors", "design": {"substrate": "NiSb2", "film": "Ti2InN", "fit": 1}, "method": "One abrupt interface between two stoichiometric slabs in vacuum, at 0 K, with the film strained to the substrate. Indices are on the axes of each space group's standard setting. Each crystal was relaxed beforehand in r²SCAN+rVV10 in VASP. The learned potential PET-MAD ranked its faces and endings, and with D3 chose the arrangement, and but for magnetic metals and some other magnets set the film's thinning and inner displacements and each slab's far face, which DFT holds as they are. r²SCAN+rVV10 in our DFT code (PAW, 480 eV, dipole correction) relaxed up to 6 Å on each side of the interface, and the same atoms of each slab alone, for up to three pairs of endings. The values are those of the pair with the highest work of separation less the cost of its two cuts, which is the potential's less what the bare slabs gain in DFT.", "check_against_measurements": {"summary": "The works were compared with published values for 30 pairs. The 6 pairs of solid elements, whose values rest on estimated surface energies, were 0.27 J/m² off (root mean square), but the 24 of a metal on a carbide, nitride or boride, mostly measured as liquid drops and then raised by 28% (the median by which the solid metals' calculated surface energies exceed their liquids' measured surface tensions), were 1.3 J/m² too high on average, and their differences hardly beat predicting none (1.15 against 1.26 J/m²). The work functions of 41 faces, nearly all of elements, were 0.31 eV off, and 0.11 eV too low on average. Works between other compounds, and the distance, are unchecked. About a fifth of the library was added after this comparison: most of its magnets, ordered alloys and semimetals, every crystal of over 24 atoms, and those with Pr, Nd or a noble gas.", "properties": {"work of separation": {"bar": "missed, with an error in a change of 1.18 J/m², against a bar of 0.45 and 1.44 for predicting no change", "least_change_taken_as_resolved": "1.45 J/m²"}, "contact potential": {"bar": "missed, with an error in a change of 0.41 eV, against a bar of 0.30 and 0.82 for predicting no change", "least_change_taken_as_resolved": "0.45 eV"}}}, "warnings": ["Nothing tests whether the two crystals would react, or whether this interface could be grown. Other faces, endings or oxygen contents can give very different values."], "substrate": {"formula": "NiSb2", "space_group": "Pnnm", "lattice_lengths_A": [5.172, 6.294, 3.848], "face": "(010)", "cells_in_the_ending": 1, "outer_planes_before_relaxing": "Sb, Ni at 0.9 Å, Sb at 1.8 Å", "bare_work_function_eV": 4.71}, "film": {"formula": "Ti2InN", "space_group": "P6_3/mmc", "lattice_lengths_A": [3.065, 3.065, 13.999], "face": "(0001)", "cells_in_the_ending": 1, "outer_planes_before_relaxing": "Ti, N at 1.1 Å, Ti at 2.2 Å", "note": "The lattice lengths are the unstrained crystal's, and the bare levels the strained film's.", "bare_work_function_eV": 4.83}, "fit": "10 cells of Ti₂InN(0001) on 4 of NiSb₂(010), with [1-100] along [100], in 79.6 Å² and 128 atoms; the film is strained by +0.4% and −2.6% in the plane and +0.8% along its normal", "values": {"work_of_separation_J_per_m2": 2.83, "shortest_distance_across_A": 2.56, "contact_potential_eV": 0.12}, "standard_errors": {}, "definitions": {"work_of_separation_J_per_m2": "The energy to part the interface into two relaxed slabs, with the film still strained.", "shortest_distance_across_A": "The shortest distance between an atom of the substrate and one of the film.", "contact_potential_eV": "The film's work function less the substrate's, on the bare faces that join."}, "search": ["the learned potential PET-MAD, with D3's dispersion, relaxed 32 placings of 2 pairs of endings, and has a work of separation of 3.30 J/m² for this one", "NiSb₂ ends, before relaxing and in one cell of its face, in Sb, Ni at 0.9 Å, Sb at 1.8 Å", "Ti₂InN ends, before relaxing and in one cell of its face, in Ti, N at 1.1 Å, Ti at 2.2 Å"], "other_endings": [], "bonding": "shortest distance across 2.56 Å (Ti–Sb, the film's atom first); contacts within 1.17 times their covalent radii and 0.7 Å of both atoms' shortest: Ti–Sb 15.1 per nm² at 2.56–3.24 Å, Ti–Ni 7.5 per nm² at 2.96–3.13 Å", "structure": {"cell_A": [[0.0, 5.172, 0.0], [-15.392, 0.0, 0.0], [0.0, 0.0, 38.4]], "symbols": "Sb Ni Sb Sb Ni Sb Sb Ni Sb Sb Ni Sb Sb Ni Sb Sb Ni Sb Sb Ni Sb Sb Ni Sb Sb Ni Sb Sb Ni Sb Sb Ni Sb Sb Ni Sb Sb Ni Sb Sb Ni Sb Sb Ni Sb Sb Ni Sb In Ti N Ti In Ti N Ti In Ti N Ti In Ti N Ti In Ti N Ti In Ti N Ti In Ti N Ti In Ti N Ti In Ti N Ti In Ti N Ti In Ti N Ti In Ti N Ti In Ti N Ti In Ti N Ti In Ti N Ti In Ti N Ti In Ti N Ti In Ti N Ti In Ti N Ti In Ti N Ti", "substrate_atoms": 48, "positions_from_the_learned_potential_A": [[-11.55, 3.72, 6.79], [-9.62, 2.54, 7.89], [-11.54, 0.97, 8.42], [-9.62, 3.74, 10.02], [-11.54, 0.01, 10.86], [-9.62, 1.45, 11.74], [-11.54, 4.08, 13.17], [-9.63, 2.62, 14.05], [-11.54, 1.2, 14.99], [-9.65, 3.93, 16.32], [-11.54, 0.14, 17.49], [-9.3, 1.61, 17.84], [-7.7, 3.72, 6.79], [-5.77, 2.54, 7.89], [-7.7, 0.97, 8.42], [-5.77, 3.74, 10.02], [-7.7, 0.01, 10.86], [-5.77, 1.45, 11.74], [-7.71, 4.01, 13.1], [-5.77, 2.56, 13.98], [-7.7, 1.12, 14.84], [-5.76, 3.72, 16.2], [-7.58, 5.13, 17.15], [-5.62, 1.42, 17.8], [-3.85, 3.72, 6.79], [-1.93, 2.54, 7.89], [-3.85, 0.97, 8.42], [-1.92, 3.74, 10.02], [-3.85, 0.01, 10.86], [-1.92, 1.45, 11.74], [-3.85, 3.99, 13.06], [-1.93, 2.56, 13.98], [-3.84, 1.07, 14.79], [-1.94, 3.73, 16.2], [-3.85, 5.03, 17.11], [-2.08, 1.42, 17.8], [-0.0, 3.72, 6.79], [-13.47, 2.54, 7.89], [-0.0, 0.97, 8.42], [-13.47, 3.74, 10.02], [-0.0, 0.01, 10.86], [-13.47, 1.45, 11.74], [-15.38, 4.01, 13.1], [-13.46, 2.62, 14.05], [-15.38, 1.12, 14.84], [-13.44, 3.93, 16.32], [-0.11, 5.14, 17.16], [-13.79, 1.62, 17.84], [-3.86, 4.33, 31.61], [-5.39, 3.47, 29.14], [-3.86, 2.61, 28.02], [-3.86, 4.34, 26.9], [-5.39, 3.48, 24.53], [-3.86, 4.35, 22.09], [-3.86, 2.65, 20.92], [-5.42, 3.53, 19.8], [-6.94, 4.33, 31.61], [-8.47, 3.47, 29.14], [-6.93, 2.61, 28.02], [-6.93, 4.34, 26.9], [-8.47, 3.48, 24.53], [-6.91, 4.34, 22.14], [-6.95, 2.64, 20.99], [-8.53, 3.48, 19.92], [-5.4, 1.74, 31.61], [-6.93, 0.88, 29.14], [-5.4, 0.03, 28.02], [-5.39, 1.75, 26.9], [-6.93, 0.9, 24.53], [-5.39, 1.79, 22.1], [-5.42, 0.06, 20.99], [-7.07, 0.9, 19.95], [-10.02, 4.33, 31.61], [-11.55, 3.47, 29.14], [-10.01, 2.61, 28.02], [-10.01, 4.34, 26.9], [-11.55, 3.48, 24.53], [-10.0, 4.3, 22.24], [-10.02, 2.61, 21.12], [-11.56, 3.46, 19.91], [-8.48, 1.74, 31.61], [-10.01, 0.88, 29.14], [-8.47, 0.03, 28.02], [-8.47, 1.75, 26.9], [-10.01, 0.9, 24.53], [-8.45, 1.77, 22.2], [-8.51, 0.01, 21.12], [-10.1, 0.84, 20.14], [-13.1, 4.33, 31.61], [-14.63, 3.47, 29.14], [-13.09, 2.61, 28.02], [-13.09, 4.34, 26.9], [-14.63, 3.48, 24.53], [-13.11, 4.3, 22.24], [-13.08, 2.61, 21.12], [-14.58, 3.48, 19.92], [-11.56, 1.74, 31.61], [-13.09, 0.88, 29.14], [-11.55, 0.03, 28.02], [-11.55, 1.75, 26.9], [-13.09, 0.9, 24.53], [-11.55, 1.76, 22.24], [-11.55, 5.12, 21.22], [-13.01, 0.83, 20.14], [-0.78, 4.33, 31.61], [-2.32, 3.47, 29.14], [-0.78, 2.61, 28.02], [-0.78, 4.34, 26.9], [-2.31, 3.48, 24.53], [-0.8, 4.34, 22.14], [-0.76, 2.64, 20.99], [-2.29, 3.53, 19.8], [-14.64, 1.74, 31.61], [-0.78, 0.88, 29.14], [-14.63, 0.03, 28.02], [-14.63, 1.75, 26.9], [-0.77, 0.9, 24.53], [-14.65, 1.77, 22.2], [-14.6, 0.01, 21.12], [-0.64, 0.89, 19.95], [-2.32, 1.74, 31.61], [-3.86, 0.88, 29.14], [-2.32, 0.03, 28.02], [-2.32, 1.75, 26.9], [-3.85, 0.9, 24.53], [-2.32, 1.79, 22.1], [-2.29, 0.06, 20.99], [-3.85, 0.9, 19.88]], "relaxed_positions_A": [[-11.55, 3.72, 6.79], [-9.62, 2.54, 7.89], [-11.54, 0.97, 8.42], [-9.62, 3.74, 10.02], [-11.54, 0.01, 10.86], [-9.62, 1.45, 11.74], [-11.54, 4.1, 13.17], [-9.63, 2.64, 14.03], [-11.54, 1.23, 14.97], [-9.66, 3.94, 16.32], [-11.55, 0.19, 17.48], [-9.34, 1.64, 17.85], [-7.7, 3.72, 6.79], [-5.77, 2.54, 7.89], [-7.7, 0.97, 8.42], [-5.77, 3.74, 10.02], [-7.7, 0.01, 10.86], [-5.77, 1.45, 11.74], [-7.71, 4.05, 13.12], [-5.77, 2.59, 13.97], [-7.7, 1.17, 14.85], [-5.76, 3.73, 16.22], [-7.6, 5.15, 17.17], [-5.64, 1.42, 17.83], [-3.85, 3.72, 6.79], [-1.93, 2.54, 7.89], [-3.85, 0.97, 8.42], [-1.92, 3.74, 10.02], [-3.85, 0.01, 10.86], [-1.92, 1.45, 11.74], [-3.85, 4.02, 13.08], [-1.93, 2.59, 13.97], [-3.85, 1.13, 14.82], [-1.93, 3.73, 16.22], [-3.85, 5.04, 17.13], [-2.06, 1.43, 17.83], [-0.0, 3.72, 6.79], [-13.47, 2.54, 7.89], [-0.0, 0.97, 8.42], [-13.47, 3.74, 10.02], [-0.0, 0.01, 10.86], [-13.47, 1.45, 11.74], [-15.38, 4.05, 13.12], [-13.46, 2.64, 14.03], [-15.38, 1.17, 14.85], [-13.43, 3.94, 16.31], [-0.09, 5.16, 17.17], [-13.75, 1.65, 17.85], [-3.86, 4.31, 31.7], [-5.4, 3.45, 29.23], [-3.86, 2.6, 28.11], [-3.86, 4.32, 26.99], [-5.39, 3.47, 24.62], [-3.86, 4.33, 22.14], [-3.86, 2.62, 20.99], [-5.42, 3.5, 19.84], [-6.94, 4.31, 31.7], [-8.47, 3.45, 29.23], [-6.94, 2.6, 28.11], [-6.94, 4.32, 26.99], [-8.47, 3.47, 24.62], [-6.92, 4.31, 22.2], [-6.95, 2.61, 21.05], [-8.53, 3.45, 19.97], [-5.4, 1.73, 31.7], [-6.94, 0.87, 29.23], [-5.4, 0.01, 28.11], [-5.4, 1.74, 26.99], [-6.93, 0.88, 24.62], [-5.39, 1.76, 22.17], [-5.42, 0.03, 21.04], [-7.05, 0.85, 19.99], [-10.02, 4.31, 31.7], [-11.55, 3.45, 29.23], [-10.01, 2.6, 28.11], [-10.01, 4.32, 26.99], [-11.55, 3.47, 24.62], [-10.0, 4.27, 22.29], [-10.03, 2.56, 21.16], [-11.55, 3.42, 19.93], [-8.48, 1.73, 31.7], [-10.01, 0.87, 29.23], [-8.48, 0.01, 28.11], [-8.48, 1.74, 26.99], [-10.01, 0.88, 24.62], [-8.45, 1.73, 22.25], [-8.51, -0.02, 21.16], [-10.09, 0.77, 20.14], [-13.1, 4.31, 31.7], [-14.63, 3.45, 29.23], [-13.09, 2.6, 28.11], [-13.09, 4.32, 26.99], [-14.63, 3.47, 24.62], [-13.1, 4.27, 22.29], [-13.08, 2.56, 21.16], [-14.57, 3.45, 19.97], [-11.56, 1.73, 31.7], [-13.09, 0.87, 29.23], [-11.55, 0.01, 28.11], [-11.55, 1.74, 26.99], [-13.09, 0.88, 24.62], [-11.55, 1.73, 22.29], [-11.55, 5.08, 21.25], [-13.01, 0.77, 20.14], [-0.78, 4.31, 31.7], [-2.32, 3.45, 29.23], [-0.78, 2.6, 28.11], [-0.78, 4.32, 26.99], [-2.32, 3.47, 24.62], [-0.79, 4.31, 22.2], [-0.76, 2.6, 21.05], [-2.28, 3.5, 19.84], [-14.64, 1.73, 31.7], [-0.78, 0.87, 29.23], [-14.63, 0.01, 28.11], [-14.63, 1.74, 26.99], [-0.78, 0.88, 24.62], [-14.65, 1.73, 22.25], [-14.59, -0.02, 21.16], [-0.66, 0.85, 19.99], [-2.32, 1.73, 31.7], [-3.86, 0.87, 29.23], [-2.32, 0.01, 28.11], [-2.32, 1.74, 26.99], [-3.85, 0.88, 24.62], [-2.32, 1.76, 22.17], [-2.29, 0.03, 21.04], [-3.85, 0.87, 19.91]], "largest_force_eV_per_A": 0.026}, "run_times": ["structure search with the learned potential PET-MAD and D3 (128 atoms): 164 s on 16 vCPUs (Intel Xeon).", "r²SCAN+rVV10 relaxation of a slab in our DFT code, 3 runs (48 to 128 atoms): 58 to 731 s each on 16 vCPUs (AMD EPYC, Intel Xeon).", "r²SCAN+rVV10 single point of a slab in our DFT code, 3 runs (48 to 128 atoms): 67 to 358 s each on 16 vCPUs (AMD EPYC, Intel Xeon)."]}